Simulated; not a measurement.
{"formula": "FeRuIr4", "space_group": "Cmc2_1", "property": "electric field gradients and quadrupole couplings", "method": {"name": "r²SCAN", "program": "dft", "known_error": "These runs use the DFT code's usual PAW data, as the ground state did."}, "notes": ["The gradients are for atoms at rest. Vzz is the tensor's principal value of largest size. A coupling is the size of eQVzz/h, for the isotope's tabulated quadrupole moment Q (Stone, IAEA, INDC(NDS)-0833, 2021). A site's number counts its element's sites in the structure's order.", "Spin–orbit coupling is left out, which can move the gradients at and beside Ir. In our tests it moved some heavy elements' by next to nothing, and Bi's in Bi₂Se₃ by over half.", "The gradients are those of the magnetic state, whose order, uneven filling of the orbitals or slight distortion can give a site a gradient or an asymmetry that the structure's symmetry forbids. Where it makes a site's atoms differ, the largest is given. An NQR line leaves out the hyperfine field of that order, which would split it.", "The remaining notes are on the crystal's structure and ground state.", "r²SCAN puts the magnetic metals Cr, Fe and Co too low in energy beside many of their compounds, so one that has been made can seem unstable, most of all where that element is among its competing phases.", "r²SCAN can give a metal moments that are too large, or that the real one lacks, and can choose the wrong order."], "caution": "Some of these results are doubtful; see the notes after them.", "values": {"sites": {"Fe": {"Vzz_1e21_V_per_m2": -1.91, "asymmetry": 0.37}, "Ru": {"Vzz_1e21_V_per_m2": -1.74, "asymmetry": 0.17, "isotope": "101Ru", "quadrupole_coupling_size_MHz": 19.4, "highest_NQR_line_MHz": 5.78}, "Ir1": {"Vzz_1e21_V_per_m2": -3.94, "asymmetry": 0.07, "Vzz_axis": "at 16° to its shortest bond (to Fe)", "isotope": "191Ir", "quadrupole_coupling_size_MHz": 77.7, "highest_NQR_line_MHz": 38.9}, "Ir2": {"Vzz_1e21_V_per_m2": 3.38, "asymmetry": 0.04, "Vzz_axis": "at 65° to its shortest bond (to Fe)", "isotope": "191Ir", "quadrupole_coupling_size_MHz": 66.6, "highest_NQR_line_MHz": 33.3}, "Ir3": {"Vzz_1e21_V_per_m2": 2.76, "asymmetry": 0.84, "Vzz_axis": "at 62° to its shortest bond (to Fe)", "isotope": "191Ir", "quadrupole_coupling_size_MHz": 54.4, "highest_NQR_line_MHz": 30.3}, "Ir4": {"Vzz_1e21_V_per_m2": -3.09, "asymmetry": 0.99, "isotope": "191Ir", "quadrupole_coupling_size_MHz": 61.0, "highest_NQR_line_MHz": 35.1}}}, "structure": {"cell": {"a": 2.714, "b": 14.001, "c": 8.725}, "sites": [["Fe", "4a", 0, 0.1682, 0], ["Ru", "4a", 0, 0.2782, 0.249], ["Ir", "4a", 0, 0.0564, 0.7526], ["Ir", "4a", 0, 0.1699, 0.4993], ["Ir", "4a", 0, 0.3855, 0.7471], ["Ir", "4a", 0, 0.4979, 0.5017]], "relaxed_in": "r²SCAN", "starting_structure": "a calculated one from the Alexandria database"}, "ground_state": {"method": "r²SCAN", "program": "dft", "energy_above_hull_meV_per_atom": 71, "magnetic_order": "antiferromagnetic"}, "notes_on_the_results": {"notes": ["At Ir1, a coarser mesh of k-points changes the gradient by 7%.", "At Ir3, a coarser mesh of k-points changes the gradient by 9%.", "At Ir4, a coarser mesh of k-points changes the gradient by 9%.", "By Löwdin's projections in the DFT code, Ir1's d orbitals hold 7.88 electrons, and dxy + dx²−y² − (dxz + dyz)/2 − dz² is −0.05, with z along the axis of Vzz; Ir2's d orbitals hold 7.89 electrons, and dxy + dx²−y² − (dxz + dyz)/2 − dz² is +0.06, with z along the axis of Vzz; Ir4's d orbitals hold 7.90 electrons, and dxy + dx²−y² − (dxz + dyz)/2 − dz² is −0.02, with z along the axis of Vzz. These counts move charge from anions to cations, so they compare only between sites with like neighbours, and to about 0.03 electron. A positive imbalance makes Vzz more positive, but uneven p orbitals, which aren't counted, often outweigh it.", "The gradient at Ir1, Ir2, Ir3 and Ir4 is less sure than the known error says.", "At Fe and Ru, a coarser mesh of k-points may change the gradient by up to a quarter, or by 0.04 × 10²¹ V/m² where it is small.", "Where the asymmetry is near 1, Vzz's sign and axis say little."]}, "run_times": {"this_property": ["r²SCAN single point with electric field gradients (12 atoms, 1,344 k-points, spin-polarised): 7.6 min on 16 vCPUs (Intel Xeon).", "r²SCAN single point with electric field gradients on a coarser k-mesh as a check (12 atoms, 540 k-points, spin-polarised): 11 min on 4 vCPUs (Intel Xeon).", "r²SCAN single point (12 atoms, 540 k-points, spin-polarised): 2.1 min on 16 vCPUs (Intel Xeon).", "Together these used 3.3 vCPU-hours."]}}